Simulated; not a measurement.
{"formula": "TiPt12In3", "space_group": "P4/mmm", "property": "plasma frequency and Fermi velocity", "method": {"name": "r²SCAN", "program": "The DFT code and BoltzTraP2 26.3.1", "known_error": "In our tests on 28 metals, its plasma frequencies missed the measured ones by 13% in the median and were mostly too high, most of all in the magnets Fe and FeSn, at 1.7 and 2.6 times the measured."}, "notes": ["BoltzTraP2 interpolated the bands from 546 irreducible k-points. The sums over the Fermi surface are at 300 K, without spin–orbit coupling. The plasma frequency is Drude's, unscreened. All electrons are taken to have one mean free path λ, which isn't calculated. Correlations that make electrons heavier are left out."], "values": {"plasma_frequency_eV": 3.41, "rms_fermi_velocity_1e5_m_per_s": 3.2, "resistivity_times_mean_free_path_1e-16_ohm_m2": 14.8, "lowest_plasma_frequency_eV": 2.89, "highest_plasma_frequency_eV": 3.64, "resistivity_times_mean_free_path_along_best_axis_1e-16_ohm_m2": 13.1, "resistivity_times_mean_free_path_along_worst_axis_1e-16_ohm_m2": 19.9}, "structure": {"cell": {"a": 3.99, "c": 15.961}, "sites": [["Ti", "1a", 0, 0, 0], ["Pt", "1c", 0.5, 0.5, 0], ["Pt", "1d", 0.5, 0.5, 0.5], ["Pt", "2h", 0.5, 0.5, 0.2456], ["Pt", "4i", 0, 0.5, 0.1174], ["Pt", "4i", 0, 0.5, 0.3735], ["In", "1b", 0, 0, 0.5], ["In", "2g", 0, 0, 0.2485]], "relaxed_in": "r²SCAN", "starting_structure": "a calculated one from the Alexandria database"}, "ground_state": {"method": "r²SCAN", "program": "dft", "energy_above_hull_meV_per_atom": 0, "magnetic_order": "none"}, "notes_on_the_results": {"notes": ["The plasma frequency is 3.64 eV in the ab plane and 2.89 along c, with a root mean square of 3.41. On their own k-mesh, these sums have 0.69 states per eV and atom at the Fermi level.", "The resistivity times λ is 13.1 × 10⁻¹⁶ Ω m² in the ab plane and 19.9 along c, with a harmonic mean of 14.8."]}, "run_times": {"this_property": ["r²SCAN single point with band energies, 7 runs (16 atoms, 196 k-points): from 13 s (bands at 40 k-points) to 54 s (bands at 207 k-points) on 16 vCPUs (Intel Xeon), summing to 4.5 min.", "BoltzTraP2, band interpolation and Boltzmann transport, 4 runs (16 atoms): from 4 s (12 bands, 40 irreducible k-points) to 6 s (12 bands, 546 irreducible k-points) on 4 vCPUs (AMD EPYC), summing to 19 s.", "Together these used 73 vCPU-minutes."]}}